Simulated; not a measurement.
{"material": "amorphous Al₀.₅Si₀.₅O₁.₀₇N₀.₄₆ on 4H-SiC", "family": "amorphous insulators on GaN and silicon carbide", "design": {"channel": "4H-SiC", "host": "Al", "guest": "Si", "share": 0.5, "nitrogen": 0.3}, "what": "one cell of amorphous Al₀.₅Si₀.₅O₁.₀₇N₀.₄₆", "formula": "Al25N23O53Si25", "method": "Quenched from the melt with the learned potential PET-MAD, which also gave the vibrations, and relaxed with its cell in r²SCAN (our DFT code). The gap with vibrations is from one snapshot, so its difference from the gap at rest is noisy. A gap is at Γ. It passes over one filled level for every 20 anions, and up to as many empty ones that are spread over fewer than ten atoms. The optical permittivity is from r²SCAN in VASP.", "check_against_measurements": {"summary": "Barriers for holes were compared with 18 photoemission values from three groups, mostly of simple oxides on GaN. A change of insulator within one group's values was 0.63 eV off, against 1.03 eV for predicting no change, but among the metal oxides alone it was hardly better than predicting no change. Barriers for electrons failed the same check (1.6 eV off, no better than no change), and oxynitrides, the interface's own dipole and the other properties are unchecked.", "properties": {"barrier for holes": {"bar": "missed, with an error in a change of 0.63 eV, where 0.5 was allowed and predicting no change gives 1.03", "least_change_taken_as_resolved": "0.65 eV"}}, "failed": {"barrier for electrons": "an error in a change of 1.63 eV, against a bar of 0.50 and 1.60 for predicting no change"}}, "known_limit": "Against 12 measured cases on GaN and SiC, ten of this method's conduction edges were within about 0.8 eV, as often high as low. MgO's was about 3 eV too low, and that of an oxide of Al and Ti 1.5 eV too high. So a change in the barrier for electrons between insulators was no better than predicting none.", "caveats": ["By our own rule, a cell is partly crystallised if its cations' strongest Bragg peak is over half a perfect crystal's. Glassy ones have 0.15 to 0.4 of it, and some lie between.", "The hybrid's gaps of these glasses can miss those of real films by about 2 eV either way. Silica's is 9.9 eV against a measured 8.9 (Afanas'ev and Stesmans, 2000), and MgO's barriers on GaN are 2.3 eV for holes and 0.1 for electrons, against a measured 1.2 and 2.8 (Supardan and colleagues, 2019)."], "quench_ps": 13.8, "partly_crystallised": false, "density_g_cm3": 2.598, "optical_permittivity_zz": 2.776, "gap_ev": {"r2scan": 4.121, "hse06": 5.069, "dielectric_dependent_pbe0": 6.809, "dielectric_dependent_pbe0_with_vibrations": 6.373}, "cations": {"Al": {"anions_around": 4.16, "median_bond_angstrom": 1.822}, "Si": {"anions_around": 3.96, "median_bond_angstrom": 1.674}}, "largest_force_left_ev_angstrom": 0.042, "structure_from_learned_potential": {"lattice_angstrom": [[11.793, 0.0, 0.0], [0.0, 11.793, 0.0], [0.0, 0.0, 11.793]], "sites_fractional": [["Si", 0.7127, 0.8195, 0.0649], ["N", 0.0653, 0.6812, 0.0565], ["O", 0.8923, 0.0975, 0.1168], ["O", 0.6578, 0.7246, 0.6589], ["O", 0.4215, 0.4397, 0.768], ["Al", 0.1312, 0.9465, 0.1675], ["O", 0.0046, 0.8386, 0.4302], ["Si", 0.2276, 0.6495, 0.5839], ["O", 0.6479, 0.5472, 0.9378], ["Al", 0.5102, 0.4124, 0.6575], ["Si", 0.5094, 0.8181, 0.4151], ["N", 0.3186, 0.652, 0.7052], ["O", 0.3784, 0.9164, 0.0821], ["Al", 0.4069, 0.3944, 0.4076], ["O", 0.6353, 0.0994, 0.8425], ["Al", 0.9322, 0.3197, 0.8362], ["Al", 0.2818, 0.9194, 0.978], ["N", 0.2584, 0.8086, 0.8748], ["Al", 0.4327, 0.5995, 0.4524], ["Al", 0.4414, 0.9504, 0.2049], ["Al", 0.3962, 0.2877, 0.0293], ["Al", 0.2049, 0.3549, 0.1449], ["N", 0.8343, 0.7462, 0.028], ["Si", 0.9952, 0.7294, 0.5139], ["Si", 0.5266, 0.1783, 0.8009], ["O", 0.0306, 0.3173, 0.1485], ["O", 0.1364, 0.4828, 0.1049], ["Al", 0.3455, 0.0052, 0.4448], ["Si", 0.1596, 0.6129, 0.1455], ["O", 0.9963, 0.7946, 0.8467], ["Al", 0.1859, 0.1457, 0.002], ["O", 0.111, 0.6289, 0.2777], ["O", 0.602, 0.7556, 0.0114], ["O", 0.9023, 0.7664, 0.6187], ["N", 0.0453, 0.9731, 0.6869], ["O", 0.205, 0.3184, 0.7655], ["O", 0.4377, 0.0733, 0.7634], ["Si", 0.125, 0.254, 0.6761], ["Al", 0.0288, 0.8207, 0.7029], ["O", 0.7912, 0.0185, 0.2959], ["Si", 0.5483, 0.6304, 0.9808], ["N", 0.1983, 0.2485, 0.2626], ["O", 0.2638, 0.0573, 0.9109], ["Si", 0.9096, 0.075, 0.2538], ["Si", 0.3694, 0.7495, 0.8055], ["N", 0.2969, 0.6408, 0.1807], ["O", 0.3597, 0.4133, 0.128], ["N", 0.6668, 0.1549, 0.5042], ["N", 0.4388, 0.6452, 0.8841], ["O", 0.4456, 0.5139, 0.3131], ["O", 0.576, 0.0048, 0.208], ["N", 0.2969, 0.6732, 0.4556], ["Al", 0.7829, 0.5246, 0.8897], ["Si", 0.7699, 0.4253, 0.6631], ["O", 0.6019, 0.9456, 0.6407], ["O", 0.5439, 0.6918, 0.4432], ["O", 0.2852, 0.9541, 0.6742], ["O", 0.2664, 0.4091, 0.3952], ["O", 0.8932, 0.278, 0.9767], ["N", 0.0158, 0.4267, 0.3746], ["Si", 0.7288, 0.0049, 0.8865], ["N", 0.5321, 0.2558, 0.6747], ["Si", 0.4016, 0.539, 0.1801], ["Al", 0.9085, 0.4675, 0.4917], ["Si", 0.9246, 0.6453, 0.0791], ["O", 0.1978, 0.1336, 0.6669], ["Si", 0.1909, 0.3808, 0.8881], ["O", 0.1022, 0.3046, 0.5557], ["N", 0.8224, 0.3413, 0.5528], ["Al", 0.2847, 0.735, 0.3127], ["O", 0.1885, 0.8564, 0.2845], ["O", 0.4505, 0.4742, 0.5313], ["N", 0.6241, 0.9032, 0.4015], ["O", 0.1375, 0.8984, 0.0309], ["N", 0.1121, 0.7385, 0.6019], ["N", 0.8175, 0.4046, 0.7947], ["O", 0.8215, 0.6471, 0.8076], ["Si", 0.1631, 0.9968, 0.612], ["O", 0.0053, 0.2219, 0.7443], ["Al", 0.4442, 0.9579, 0.6455], ["Al", 0.1153, 0.7778, 0.943], ["Al", 0.2926, 0.0714, 0.7707], ["Si", 0.9956, 0.5667, 0.3188], ["O", 0.7107, 0.8288, 0.2013], ["N", 0.4582, 0.0743, 0.5297], ["O", 0.3503, 0.0463, 0.2982], ["Al", 0.793, 0.6697, 0.6618], ["Si", 0.6259, 0.8373, 0.7249], ["O", 0.7131, 0.9514, 0.015], ["Al", 0.9387, 0.0769, 0.7363], ["O", 0.2493, 0.5036, 0.8833], ["O", 0.933, 0.1896, 0.3267], ["Al", 0.9826, 0.4006, 0.0405], ["O", 0.2108, 0.0708, 0.1314], ["O", 0.9129, 0.587, 0.2071], ["O", 0.0513, 0.1299, 0.9596], ["Al", 0.1513, 0.4239, 0.4767], ["Si", 0.6783, 0.9425, 0.2737], ["O", 0.4761, 0.8376, 0.7546], ["Al", 0.0425, 0.2849, 0.293], ["O", 0.4757, 0.2453, 0.9104], ["N", 0.7332, 0.8765, 0.813], ["Si", 0.9198, 0.1383, 0.9901], ["O", 0.8919, 0.5216, 0.0063], ["O", 0.4171, 0.8757, 0.5071], ["Si", 0.5291, 0.2008, 0.5385], ["O", 0.1668, 0.5243, 0.5818], ["Si", 0.0961, 0.9237, 0.3759], ["O", 0.423, 0.8264, 0.3004], ["O", 0.4848, 0.277, 0.435], ["O", 0.5063, 0.576, 0.1014], ["Al", 0.8459, 0.7775, 0.8759], ["N", 0.9443, 0.618, 0.4412], ["N", 0.0267, 0.9914, 0.2692], ["Si", 0.3572, 0.5498, 0.806], ["Al", 0.614, 0.0111, 0.506], ["O", 0.8372, 0.5384, 0.6084], ["O", 0.857, 0.1121, 0.6167], ["O", 0.0518, 0.3951, 0.9009], ["Si", 0.7888, 0.2042, 0.548], ["O", 0.3928, 0.1893, 0.1396], ["N", 0.2379, 0.2924, 0.9943], ["N", 0.8591, 0.0702, 0.8755], ["N", 0.1862, 0.9894, 0.4716], ["O", 0.6435, 0.4704, 0.6621], ["Si", 0.2898, 0.1504, 0.2216]]}, "structure_after_r2scan": {"lattice_angstrom": [[11.58, 0.074, -0.124], [0.074, 12.054, 0.129], [-0.124, 0.129, 11.667]], "sites_fractional": [["Si", 0.7167, 0.8175, 0.0687], ["N", 0.0698, 0.6769, 0.0522], ["O", 0.8813, 0.1069, 0.1183], ["O", 0.6547, 0.7294, 0.6596], ["O", 0.4265, 0.4423, 0.7775], ["Al", 0.1325, 0.9495, 0.1637], ["O", 0.0001, 0.8362, 0.422], ["Si", 0.229, 0.6506, 0.5822], ["O", 0.6534, 0.5527, 0.9381], ["Al", 0.5025, 0.4069, 0.6605], ["Si", 0.512, 0.8161, 0.4205], ["N", 0.3209, 0.6531, 0.7067], ["O", 0.3777, 0.9144, 0.081], ["Al", 0.3972, 0.3988, 0.4061], ["O", 0.6358, 0.0966, 0.8464], ["Al", 0.9325, 0.321, 0.8333], ["Al", 0.2797, 0.9204, 0.9739], ["N", 0.2584, 0.811, 0.8724], ["Al", 0.4375, 0.598, 0.4558], ["Al", 0.4419, 0.945, 0.2056], ["Al", 0.4023, 0.2861, 0.0356], ["Al", 0.2093, 0.3537, 0.1546], ["N", 0.8367, 0.7447, 0.0268], ["Si", 0.9932, 0.7289, 0.5086], ["Si", 0.5253, 0.1758, 0.8042], ["O", 0.031, 0.3195, 0.1522], ["O", 0.1401, 0.4796, 0.1073], ["Al", 0.3433, 0.9998, 0.4461], ["Si", 0.1636, 0.6073, 0.1444], ["O", 0.9971, 0.794, 0.8425], ["Al", 0.1899, 0.1491, 0.0024], ["O", 0.1143, 0.6241, 0.2766], ["O", 0.6024, 0.7543, 0.0189], ["O", 0.8989, 0.7659, 0.6118], ["N", 0.0407, 0.9725, 0.6836], ["O", 0.2106, 0.3119, 0.7684], ["O", 0.4379, 0.0719, 0.7662], ["Si", 0.1259, 0.2549, 0.6758], ["Al", 0.0273, 0.8214, 0.6974], ["O", 0.7919, 0.0189, 0.3016], ["Si", 0.5532, 0.6311, 0.9862], ["N", 0.2011, 0.2421, 0.2695], ["O", 0.2599, 0.0584, 0.9094], ["Si", 0.9078, 0.0781, 0.2549], ["Si", 0.3697, 0.749, 0.8071], ["N", 0.3024, 0.6378, 0.1794], ["O", 0.3677, 0.4113, 0.1346], ["N", 0.6595, 0.1587, 0.5012], ["N", 0.439, 0.6456, 0.8899], ["O", 0.4524, 0.5139, 0.3184], ["O", 0.5776, 0.9988, 0.206], ["N", 0.3004, 0.6739, 0.4551], ["Al", 0.7864, 0.5264, 0.8845], ["Si", 0.7646, 0.4283, 0.6569], ["O", 0.6031, 0.9485, 0.6425], ["O", 0.5481, 0.6908, 0.4486], ["O", 0.2837, 0.9573, 0.6747], ["O", 0.2552, 0.4212, 0.3776], ["O", 0.8907, 0.2803, 0.9739], ["N", 0.0099, 0.4272, 0.3736], ["Si", 0.7319, 0.0019, 0.8882], ["N", 0.5243, 0.2532, 0.6759], ["Si", 0.4079, 0.5366, 0.1823], ["Al", 0.9012, 0.4709, 0.4866], ["Si", 0.9276, 0.6423, 0.0754], ["O", 0.1933, 0.1338, 0.6616], ["Si", 0.1953, 0.3793, 0.8883], ["O", 0.107, 0.312, 0.5553], ["N", 0.8169, 0.3453, 0.548], ["Al", 0.2865, 0.733, 0.3094], ["O", 0.1876, 0.8544, 0.2822], ["O", 0.4373, 0.4711, 0.5342], ["N", 0.6257, 0.9028, 0.4066], ["O", 0.1352, 0.8978, 0.0286], ["N", 0.1121, 0.7388, 0.599], ["N", 0.8185, 0.4101, 0.7894], ["O", 0.8238, 0.648, 0.8034], ["Si", 0.1586, 0.9983, 0.6094], ["O", 0.0054, 0.2236, 0.7435], ["Al", 0.4441, 0.9596, 0.6489], ["Al", 0.1171, 0.7782, 0.9427], ["Al", 0.2909, 0.0726, 0.7689], ["Si", 0.9961, 0.5658, 0.317], ["O", 0.7199, 0.8285, 0.2069], ["N", 0.4535, 0.0734, 0.5303], ["O", 0.3526, 0.0384, 0.2988], ["Al", 0.7909, 0.671, 0.6561], ["Si", 0.6265, 0.8394, 0.7259], ["O", 0.7162, 0.9466, 0.0169], ["Al", 0.9381, 0.0783, 0.7365], ["O", 0.2488, 0.5014, 0.8814], ["O", 0.9332, 0.1877, 0.3307], ["Al", 0.986, 0.4008, 0.0392], ["O", 0.214, 0.0714, 0.1316], ["O", 0.911, 0.5877, 0.2044], ["O", 0.0508, 0.1349, 0.9666], ["Al", 0.1488, 0.4311, 0.4742], ["Si", 0.6822, 0.9392, 0.277], ["O", 0.4771, 0.8382, 0.758], ["Al", 0.0422, 0.2832, 0.2977], ["O", 0.4773, 0.2415, 0.9147], ["N", 0.7365, 0.8774, 0.8138], ["Si", 0.9163, 0.1433, 0.9909], ["O", 0.8962, 0.5218, 0.003], ["O", 0.4197, 0.8752, 0.5108], ["Si", 0.5191, 0.1998, 0.5386], ["O", 0.1711, 0.5267, 0.58], ["Si", 0.0934, 0.9205, 0.3715], ["O", 0.4257, 0.8225, 0.3013], ["O", 0.4663, 0.2772, 0.4367], ["O", 0.5164, 0.5709, 0.1066], ["Al", 0.8472, 0.7747, 0.8732], ["N", 0.9465, 0.6174, 0.4392], ["N", 0.026, 0.9933, 0.2635], ["Si", 0.3601, 0.5515, 0.8097], ["Al", 0.6117, 0.0146, 0.5048], ["O", 0.8263, 0.5416, 0.5993], ["O", 0.8569, 0.12, 0.6142], ["O", 0.0538, 0.393, 0.8988], ["Si", 0.7839, 0.2102, 0.5435], ["O", 0.3977, 0.1889, 0.1473], ["N", 0.2421, 0.2934, 0.9995], ["N", 0.8606, 0.0706, 0.8766], ["N", 0.1824, 0.9861, 0.4691], ["O", 0.6346, 0.4679, 0.6557], ["Si", 0.2926, 0.1467, 0.2257]]}, "run_times": ["r²SCAN and HSE06 on the channel's crystal in our DFT code (8 atoms): 8 s on 16 vCPUs (Intel Xeon).", "melt, quench and vibrations of the glass with PET-MAD, 6 runs (126 atoms): 1,967 to 2,327 s each on 4 vCPUs (Intel Xeon).", "r²SCAN relaxation of the glass in our DFT code, 6 runs (126 atoms): 115 to 253 s each on 16 vCPUs (AMD EPYC, Intel Xeon).", "levels of the glass in our DFT code, once with HSE06 and twice with dielectric-dependent PBE0, 6 runs (126 atoms): 173 to 290 s each on 16 vCPUs (AMD EPYC, Intel Xeon).", "melt and quench of the insulator on the channel with PET-MAD, 10 runs (299 atoms): 778 to 2,802 s each on 16 vCPUs (AMD EPYC, Intel Xeon).", "r²SCAN relaxation of the stack in our DFT code, 10 runs (395 atoms): 157 to 637 s each on 16 vCPUs (AMD EPYC, Intel Xeon)."]}